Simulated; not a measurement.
{"formula": "Sr2Ca6Mn7FeO24", "space_group": "Amm2", "property": "band gap", "method": {"name": "HSE06, without phonons or spin–orbit coupling", "program": "dft", "known_error": "In our tests HSE06 and r²SCAN disagreed on which magnets are half-metals, as on Co₂MnSi and Co₂FeSi, and we have no test of one spin's gap against measurement."}, "notes": ["HSE06 exaggerates a metal's splitting of the spins, and can make a half-metal of one that really has no such gap, or no moments.", "The calculation keeps the crystal's symmetry, so it could miss a gap that needs orbitals or charges to order, or atoms to pair.", "The remaining notes are on the crystal's structure and ground state.", "r²SCAN+U can choose the wrong magnetic order, or give one to a crystal that really has none."], "caution": "The crystal's structure or ground state is in some doubt; see the notes after the results.", "structure": {"cell": {"a": 7.509, "b": 10.621, "c": 10.621}, "sites": [["Sr", "4c", 0.2498, 0, -0.0004], ["Ca", "4c", 0.25, 0, 0.5], ["Ca", "8f", 0.2496, 0.2504, 0.2499], ["Mn", "2a", 0, 0, 0.2514], ["Mn", "2a", 0, 0, 0.748], ["Mn", "2b", 0.5, 0, 0.748], ["Mn", "4d", 0, 0.2482, 0.4998], ["Mn", "4e", 0.5, 0.2485, 0.4999], ["Fe", "2b", 0.5, 0, 0.2515], ["O", "4c", 0.2492, 0, 0.2535], ["O", "4c", 0.2499, 0, 0.7463], ["O", "4d", 0, 0.1242, 0.3758], ["O", "4d", 0, 0.124, 0.6238], ["O", "4d", 0, 0.128, 0.8717], ["O", "4d", 0, 0.1281, 0.1276], ["O", "4e", 0.5, 0.1239, 0.624], ["O", "4e", 0.5, 0.1243, 0.3765], ["O", "4e", 0.5, 0.1278, 0.8717], ["O", "4e", 0.5, 0.1286, 0.1275], ["O", "8f", 0.2497, 0.2466, 0.4997]], "relaxed_in": "r²SCAN+U (U = 1.7 eV on Mn and 2.5 eV on Fe)", "starting_structure": "a calculated one from the Materials Project"}, "values": {"band_gap_eV": 0.0, "gap_of_one_spin_eV": 2.01, "sizes_of_the_largest_moments_within_atomic_spheres_μB": {"Fe": 3.39, "Mn": 2.62}}, "ground_state": {"method": "r²SCAN+U", "program": "dft", "energy_above_hull_meV_per_atom": 60, "band_gap_eV": 0.0, "magnetic_order": "ferrimagnetic"}, "notes_on_the_results": {"notes": ["It is a half-metal in HSE06: the minority spin has a gap of 2.01 eV, with the Fermi level about 0.5 eV above the gap's lower edge.", "In r²SCAN+U it isn't a half-metal.", "The remaining notes are on the crystal's structure and ground state.", "The crystal comes out as a metal with its U, which suits insulators: a U favours moments, and an order of charges or orbitals that would open a gap can be missed."]}, "run_times": {"this_property": ["HSE06 single point with band energies, 2 runs (40 atoms, 32 k-points, bands at 4 k-points, spin-polarised): 6.5 to 7.0 min each on 32 vCPUs (Intel Xeon).", "PBEsol+U single point, 6 runs (40 atoms, 8 k-points, spin-polarised): 33 to 72 s each on 4 vCPUs (Intel Xeon), summing to 5.5 min.", "PBEsol+U search for the lowest filling of the orbitals (40 atoms, 8 k-points, spin-polarised, light settings): 41 s on 4 vCPUs (Intel Xeon).", "Together these used 7.6 vCPU-hours."]}}